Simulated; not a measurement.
{"material": "amorphous In₂O₃", "defect": "Ta in place of In", "method": "These results are calculated by density functional theory, in the hybrid HSE06 unless a key names another functional. The film is modelled by 6 periodic cells, with no surface, which were chosen from 8 for a low energy and a wide gap. First the learned potential PET-MAD-S 1.6 quenched them from the melt at about 60 K/ps, with springs to keep hot anions from pairing. r²SCAN then aged each by keeping whichever of over 100 local disturbances lowered it, and r²SCAN+rVV10 relaxed it to zero stress. Plain r²SCAN then relaxed its atoms once more. Each site is a random In atom of a cell. The film only relaxes about the defect, and isn't melted or annealed with it, so an impurity that was there during growth may be bonded otherwise. Our plane-wave PAW DFT code relaxed each charge at fixed volume and spin, first in r²SCAN (500 eV) from distorted starts and from the neighbouring charges' structures, and then in HSE06 (450 eV) from the best of those, at the k-point (¼, ¼, ¼), with Γ too for the band edges. Spin–orbit coupling and zero-point motion are left out. Charged cells have Kumagai and Oba's correction, and vertical levels that of Gake et al., both in our own code, with the film's dielectric constants from perturbation theory in r²SCAN, at Γ in one to three of its cells.", "known_error": "In our tests, mostly on vacancies, H and main-group guests in oxides and nitrides, a site's thermodynamic level in HSE06 moved by 0.05 eV in VASP at the same structures (root mean square), by 0.2 in a cell four times as large, and by 0.2 with 60% more starts, which moved a mean of six sites by 0.1. Most hardly moved, and a few by 1 eV or more. Those starts moved HSE06's vertical levels by 0.4 eV, and formation energies in both HSE06 and r²SCAN by 0.2, apart from two sites in Si₃N₄. Where we compared them, HSE06's gaps of such cells lay from about 1.5 eV under measured ones (SiO₂ and AlN) to about 1 over (Nb₂O₅), so whether a level near an edge is in a real film's gap isn't settled.", "check_against_measurements": "In HSE06, eleven vertical levels in amorphous oxides were 0.9 eV from measured absorption, photoemission and detrapping energies (root mean square), which misses our bar of 0.6, though an absorption also has the attraction that these leave out. The error in a change was 1.2 eV, against 2.1 for predicting none. HSE06's thermodynamic levels in two silicate glasses failed against redox potentials in melts: under 80% of pairs were in order, and changes were worse than predicting none. A melt compensates each charge and these cells don't, and the errors follow the defect's charge, by about 1 eV for each unit.", "definitions": "A level is the Fermi level at which two relaxed charges are equal in energy, whatever barrier lies between them. A vertical level keeps the atoms of its first charge, and has no attraction between electron and hole. Each method's edges are its own highest filled and lowest empty levels of the same cell with nothing added. They can be tail states, and they and the film's own traps can lie on the miscoordinated atoms that a fast quench leaves. U is the level at which a charge gains an electron less that at which it loses one. It is given only at sites where every carrier is on or beside the defect, and the spin on the Ta changes in both steps with no bond between anions made or broken, so its mean needn't be the difference of the mean levels. A carrier counts as spread if under about half of it lies in a sphere of 15 atoms' volume. So small a cell can't hold a shallow, hydrogen-like state. A state with no unpaired electron is spin-restricted. Each method has its own state of each charge, which is the lowest that it found, except that one with a spread carrier has to be 0.7 eV lower to count, and one with a carrier trapped elsewhere 0.5 eV. Charges that weren't tried can be lower, as the film itself can trap further carriers. A bond is any contact within 0.45 Å of the covalent radii's sum that no third atom bridges at over 80°. Formation energies have the Fermi level at the method's own valence edge, and exchange atoms with bcc Ta and tetragonal In. They leave out what the glass itself gained, where undoing the defect shows a gain. If the Ta held all the change, its formal valence would be the charge plus 3. An atom's spin or share is that in its Voronoi cell.", "charges_tried": ["+2", "+1", "0", "−1"], "site": "6 of 6", "place_angstrom": [10.31, 10.77, -0.1], "bonds_of_the_In_that_was_there_in_r2scan": "O at 2.07, O at 2.10, O at 2.11, O at 2.12, O at 2.14 Å", "the_host_cells_atoms_by_number_of_bonds_in_r2scan": {"In": {"4": 2, "5": 14, "6": 26}, "O": {"3": 18, "4": 45}}, "structure_before_relaxing_made_from_the_r2scan_host": {"lattice_angstrom": [[11.259, -0.035, -0.654], [-0.027, 11.028, 0.091], [-0.638, 0.089, 11.024]], "positions_angstrom": {"In1": [0.72, 10.88, 9.2], "In2": [7.15, 8.45, 10.65], "In3": [4.49, 6.58, 10.65], "In4": [0.12, 1.04, 3.7], "In5": [6.17, 4.48, 4.5], "In6": [6.63, -0.08, 4.91], "In7": [7.61, 6.42, 7.94], "In8": [10.41, 7.83, 2.29], "In9": [1.18, 4.99, 9.66], "In10": [8.27, 10.17, 2.39], "In11": [10.81, 8.02, 9.07], "In12": [3.63, 9.6, 10.62], "In13": [7.71, 7.74, 4.87], "In14": [8.23, 2.53, 2.06], "In15": [1.79, 7.67, 4.61], "In16": [1.99, 6.27, 1.59], "In17": [2.97, 4.67, 5.1], "In18": [6.49, 0.82, 10.46], "In19": [0.87, 2.53, 6.79], "In20": [9.32, 2.75, 8.66], "In21": [5.06, 8.12, 2.64], "In22": [4.71, 7.29, 5.83], "In23": [-0.7, 5.95, 6.53], "In24": [1.87, 10.05, 2.02], "In25": [1.62, 2.41, 0.79], "In26": [3.01, 10.61, 6.04], "In27": [4.08, 4.63, 8.11], "In28": [4.63, 3.55, 1.15], "In29": [5.5, 9.62, 8.06], "In30": [9.04, 2.07, 5.19], "In31": [2.17, 7.76, 7.84], "In32": [6.56, 4.09, 10.12], "In33": [7.63, 5.96, 1.83], "In34": [10.71, 9.65, 5.24], "In35": [3.25, 1.99, 3.69], "In36": [8.71, 10.1, 7.73], "In37": [10.16, 5.12, -0.29], "In38": [6.27, 1.98, 7.12], "In39": [0.11, 4.35, 3.65], "In40": [3.28, 1.84, 8.97], "In41": [5.28, 0.47, 1.94], "O42": [10.8, 5.76, 1.65], "O43": [1.98, 3.65, 8.28], "O44": [2.46, 2.71, 5.44], "O45": [6.4, 7.57, 1.16], "O46": [0.03, 9.66, 11.04], "O47": [4.36, 3.42, 9.99], "O48": [8.71, 8.06, 8.79], "O49": [2.01, 0.73, 7.52], "O50": [0.33, 6.61, 8.25], "O51": [1.97, 5.71, 3.6], "O52": [1.72, 1.25, 10.27], "O53": [8.78, 3.69, 0.42], "O54": [10.75, 9.52, 7.48], "O55": [9.86, 0.67, 8.89], "O56": [3.73, 7.26, 1.06], "O57": [8.85, 0.79, 0.81], "O58": [7.88, 0.71, 6.55], "O59": [6.47, 7.98, 6.83], "O60": [3.58, 1.78, 1.6], "O61": [7.17, 2.28, 9.05], "O62": [5.83, 5.66, 8.89], "O63": [2.01, 9.12, 9.42], "O64": [6.0, 6.63, 4.13], "O65": [10.35, 10.03, 3.13], "O66": [0.6, 0.63, 1.64], "O67": [1.29, 2.82, 2.88], "O68": [7.2, 10.22, 9.25], "O69": [0.07, 6.41, 10.91], "O70": [4.99, 0.82, 3.92], "O71": [8.54, 7.45, 2.99], "O72": [7.96, 0.91, 3.56], "O73": [4.39, 3.87, 3.46], "O74": [1.46, 9.16, 6.14], "O75": [-1.11, 3.02, 7.43], "O76": [10.92, 0.86, 5.14], "O77": [4.58, 0.19, 9.49], "O78": [11.7, 4.45, 5.03], "O79": [3.84, 8.84, 7.1], "O80": [8.66, 9.43, 5.66], "O81": [3.89, 9.91, 1.58], "O82": [-0.4, 3.61, 10.58], "O83": [6.63, 9.36, 3.66], "O84": [3.76, 8.4, 4.26], "O85": [5.19, 0.07, 6.49], "O86": [10.0, 2.68, 3.29], "O87": [10.95, 7.44, 4.43], "O88": [6.58, 10.27, 0.96], "O89": [7.65, 4.31, 3.07], "O90": [8.5, 6.41, -0.04], "O91": [9.36, 9.09, 0.81], "O92": [2.63, 6.5, 6.2], "O93": [7.21, 3.11, 5.65], "O94": [1.22, 8.18, 2.58], "O95": [2.67, 4.4, 0.62], "O96": [8.54, 6.17, 6.06], "O97": [4.43, 2.69, 7.41], "O98": [2.13, 0.1, 3.97], "O99": [5.13, 8.39, 9.74], "O100": [6.36, 2.08, 1.05], "O101": [3.0, 6.17, 9.16], "O102": [8.54, 4.75, 8.85], "O103": [4.83, 5.14, 6.11], "O104": [6.05, 4.98, 0.72], "Ta105": [10.31, 10.77, -0.1]}}, "gap_in_hse06_ev": 1.91, "gap_in_r2scan_ev": 0.88, "levels": [{"charges": "+2/+1", "above_valence_edge_in_hse06_ev": null, "below_conduction_edge_in_hse06_ev": null, "notes_on_hse06": ["Here there is no value, as a carrier is spread over the cell at charge +1."]}, {"charges": "+1/0", "above_valence_edge_in_hse06_ev": null, "below_conduction_edge_in_hse06_ev": null, "notes_on_hse06": ["Here there is no value, as a carrier is spread over the cell at charge +1."]}, {"charges": "0/−1", "above_valence_edge_in_hse06_ev": null, "below_conduction_edge_in_hse06_ev": null, "notes_on_hse06": ["Here there is no value, as a carrier is spread over the cell at charge −1."]}, {"charges": "+2/0", "above_valence_edge_in_hse06_ev": 2.67, "below_conduction_edge_in_hse06_ev": -0.76, "notes_on_hse06": ["Here it lies above the conduction edge, so charge 0 is at best metastable.", "Here a carrier lies mainly on the film's atoms beyond the defect's first neighbours at charge 0, in a trap that the film has anyway or that the defect made."]}], "states_in_hse06": [{"charge": "+2", "unpaired_electrons": 0, "lowest_of_the_charges_tried_at_fermi_levels": "throughout the gap", "formation_energy_in_r2scan_ev": -7.14, "correction_included_in_hse06_ev": 0.44, "bonds_of_the_added_Ta": "O at 1.89, O at 1.90, O at 1.94, O at 1.94, O at 1.95 Å", "unpaired_electrons_tried_in_either_method": [0], "starts": {"HSE06": 1, "r²SCAN": 6}, "largest_force_ev_per_angstrom": 0.015, "relaxed_positions_of_atoms_that_moved_over_0.15_angstrom": {"In8": [10.36, 7.66, 2.06], "In10": [8.3, 9.99, 2.61], "In11": [10.69, 7.91, 8.92], "In12": [3.46, 9.72, 10.55], "In15": [1.67, 7.49, 4.62], "In17": [3.19, 4.68, 5.08], "In18": [6.64, 0.79, 10.45], "In24": [2.3, 9.85, 2.67], "In26": [2.92, 10.6, 6.18], "In36": [8.54, 9.85, 7.59], "In39": [0.24, 4.23, 3.69], "In41": [5.41, 0.52, 1.87], "O42": [11.03, 5.61, 1.63], "O44": [2.4, 2.83, 5.36], "O46": [-0.38, 9.57, 10.81], "O48": [8.6, 7.95, 8.69], "O53": [8.65, 3.98, 0.55], "O54": [10.61, 9.6, 7.43], "O55": [9.97, 0.78, 9.27], "O57": [9.2, 1.0, 0.58], "O66": [0.8, 0.28, 1.67], "O67": [1.27, 2.63, 2.8], "O71": [8.5, 7.68, 2.91], "O75": [-1.14, 2.82, 7.52], "O78": [11.51, 4.39, 5.07], "O80": [8.67, 9.35, 5.53], "O84": [3.56, 8.46, 4.08], "O87": [10.86, 7.35, 4.32], "O88": [6.86, 10.34, 1.04], "O90": [8.98, 6.78, 0.32], "O91": [9.43, 9.36, 0.76], "O96": [8.39, 6.09, 5.98], "O98": [2.18, 0.16, 4.16], "O99": [5.04, 8.5, 9.81], "O100": [6.5, 2.11, 0.98], "O103": [4.96, 5.21, 6.18], "Ta105": [10.54, 10.8, 0.05]}}, {"charge": "+1", "unpaired_electrons": 1, "carriers": "some spread over the cell", "bonds_of_the_added_Ta": "O at 1.89, O at 1.90, O at 1.94, O at 1.94, O at 1.95 Å", "atoms_with_most_spin": [{"atom": "In24", "spin": 0.02, "from_the_added_atom_angstrom": 3.7, "bonds": "O at 2.06, O at 2.07, O at 2.08, O at 2.31, O at 2.35 Å"}], "unpaired_electrons_tried_in_either_method": [1], "starts": {"HSE06": 3, "r²SCAN": 8}, "largest_force_ev_per_angstrom": 0.021, "relaxed_positions_of_atoms_that_moved_over_0.15_angstrom": {"In7": [7.49, 6.34, 7.87], "In8": [10.36, 7.65, 2.05], "In10": [8.3, 9.99, 2.61], "In11": [10.68, 7.91, 8.92], "In12": [3.45, 9.73, 10.54], "In15": [1.66, 7.49, 4.62], "In17": [3.19, 4.68, 5.09], "In23": [-0.84, 5.95, 6.46], "In24": [2.29, 9.84, 2.67], "In26": [2.92, 10.6, 6.18], "In36": [8.53, 9.85, 7.58], "In39": [0.24, 4.22, 3.69], "In41": [5.4, 0.52, 1.87], "O42": [11.03, 5.61, 1.63], "O44": [2.4, 2.82, 5.36], "O46": [-0.38, 9.58, 10.81], "O48": [8.59, 7.94, 8.7], "O53": [8.65, 3.97, 0.55], "O54": [10.61, 9.6, 7.43], "O55": [9.97, 0.78, 9.27], "O57": [9.19, 1.0, 0.58], "O66": [0.79, 0.28, 1.67], "O67": [1.28, 2.63, 2.8], "O71": [8.5, 7.68, 2.91], "O75": [-1.14, 2.81, 7.52], "O78": [11.5, 4.39, 5.07], "O80": [8.66, 9.35, 5.53], "O84": [3.55, 8.45, 4.08], "O87": [10.86, 7.34, 4.32], "O88": [6.86, 10.34, 1.04], "O90": [8.99, 6.78, 0.33], "O91": [9.43, 9.36, 0.75], "O96": [8.38, 6.08, 5.98], "O98": [2.17, 0.16, 4.15], "O99": [5.03, 8.5, 9.81], "O100": [6.5, 2.11, 0.97], "O103": [4.96, 5.21, 6.18], "Ta105": [10.53, 10.8, 0.05]}}, {"charge": "0", "unpaired_electrons": 0, "carriers": "some trapped elsewhere in the film", "bonds_of_the_added_Ta": "O at 1.93, O at 1.94, O at 1.94, O at 2.00, O at 2.01, O at 2.11 Å", "shortest_new_or_shortened_unbridged_contacts_between_the_films_cations": ["In29–In36 at 2.77 Å"], "trapped_pairs": [{"what": "a pair of electrons", "mainly_on": [{"atom": "In29", "share": 0.23, "from_the_added_atom_angstrom": 5.3, "bonds": "O at 2.06, O at 2.17, O at 2.25, O at 2.28, In at 2.77 Å"}, {"atom": "In36", "share": 0.1, "from_the_added_atom_angstrom": 3.7, "bonds": "O at 2.15, O at 2.15, O at 2.17, O at 2.25, O at 2.29, In at 2.77 Å"}]}], "other_minima": [{"uncorrected_energy_over_this_in_hse06_ev": -0.11, "unpaired_electrons": 0, "carriers": "some spread over the cell"}], "unpaired_electrons_tried_in_either_method": [0, 2], "starts": {"HSE06": 3, "r²SCAN": 13}, "largest_force_ev_per_angstrom": 0.016, "relaxed_positions_of_atoms_that_moved_over_0.15_angstrom": {"In2": [7.28, 8.54, 10.72], "In6": [6.51, 0.0, 4.83], "In7": [7.54, 6.23, 7.85], "In8": [10.36, 7.65, 2.12], "In10": [8.31, 9.98, 2.66], "In11": [10.59, 7.94, 8.93], "In12": [3.62, 9.7, 10.47], "In18": [6.69, 0.78, 10.45], "In22": [4.59, 7.25, 5.66], "In24": [2.17, 9.95, 2.43], "In26": [2.93, 10.62, 6.17], "In28": [4.49, 3.74, 1.25], "In29": [5.66, 9.44, 7.79], "In32": [6.34, 3.91, 10.29], "In36": [8.39, 9.9, 7.63], "In39": [0.22, 4.25, 3.65], "In41": [5.35, 0.58, 1.7], "O42": [11.02, 5.63, 1.62], "O46": [-0.34, 9.59, 10.84], "O47": [4.2, 3.52, 10.1], "O48": [8.49, 7.91, 8.75], "O53": [8.65, 3.97, 0.52], "O54": [10.52, 9.66, 7.5], "O55": [10.12, 0.94, 9.3], "O57": [9.31, 1.05, 0.78], "O59": [6.37, 7.63, 6.67], "O62": [5.86, 5.57, 9.02], "O64": [5.91, 6.58, 4.01], "O66": [0.7, 0.3, 1.64], "O67": [1.26, 2.63, 2.83], "O68": [8.02, 10.38, 9.8], "O70": [5.07, 0.91, 3.67], "O71": [8.49, 7.6, 2.96], "O77": [4.66, 0.39, 9.79], "O80": [8.64, 9.3, 5.58], "O83": [6.52, 9.31, 3.76], "O84": [3.61, 8.38, 4.09], "O85": [5.03, 0.15, 6.38], "O87": [10.91, 7.31, 4.3], "O88": [6.89, 10.38, 1.1], "O90": [8.97, 6.75, 0.36], "O91": [9.52, 9.29, 0.95], "O97": [4.48, 2.71, 7.59], "O99": [5.22, 8.53, 9.72], "O100": [6.55, 2.15, 0.89], "O102": [8.7, 4.83, 8.84]}}, {"charge": "−1", "unpaired_electrons": 1, "carriers": "some spread over the cell", "bonds_of_the_added_Ta": "O at 1.93, O at 1.94, O at 1.95, O at 2.00, O at 2.00, O at 2.10 Å", "shortest_new_or_shortened_unbridged_contacts_between_the_films_cations": ["In29–In36 at 2.74 Å"], "atoms_with_most_spin": [{"atom": "In29", "spin": 0.06, "from_the_added_atom_angstrom": 5.3, "bonds": "O at 2.06, O at 2.18, O at 2.26, O at 2.31, In at 2.74 Å"}], "other_minima": [{"uncorrected_energy_over_this_in_hse06_ev": 0.53, "unpaired_electrons": 1, "carriers": "some trapped elsewhere in the film"}], "unpaired_electrons_tried_in_either_method": [1, 3], "starts": {"HSE06": 3, "r²SCAN": 13}, "largest_force_ev_per_angstrom": 0.018, "relaxed_positions_of_atoms_that_moved_over_0.15_angstrom": {"In2": [7.28, 8.53, 10.71], "In6": [6.51, 0.0, 4.83], "In7": [7.53, 6.22, 7.85], "In8": [10.36, 7.65, 2.12], "In10": [8.31, 9.97, 2.66], "In11": [10.58, 7.93, 8.93], "In12": [3.62, 9.7, 10.47], "In18": [6.69, 0.78, 10.45], "In22": [4.59, 7.24, 5.65], "In24": [2.17, 9.95, 2.43], "In26": [2.93, 10.62, 6.17], "In28": [4.49, 3.74, 1.25], "In29": [5.67, 9.44, 7.79], "In32": [6.35, 3.9, 10.29], "In36": [8.37, 9.9, 7.63], "In39": [0.23, 4.25, 3.65], "In41": [5.35, 0.58, 1.69], "O42": [11.02, 5.63, 1.62], "O46": [-0.34, 9.59, 10.84], "O47": [4.2, 3.52, 10.11], "O48": [8.48, 7.9, 8.76], "O53": [8.65, 3.96, 0.52], "O54": [10.5, 9.65, 7.51], "O55": [10.13, 0.94, 9.29], "O57": [9.3, 1.05, 0.77], "O59": [6.36, 7.6, 6.67], "O62": [5.86, 5.57, 9.02], "O64": [5.91, 6.57, 4.0], "O66": [0.69, 0.3, 1.64], "O67": [1.26, 2.63, 2.83], "O68": [8.03, 10.38, 9.81], "O70": [5.09, 0.92, 3.67], "O71": [8.49, 7.6, 2.97], "O77": [4.66, 0.39, 9.8], "O80": [8.64, 9.29, 5.57], "O81": [4.02, 9.91, 1.5], "O83": [6.52, 9.31, 3.76], "O84": [3.61, 8.38, 4.09], "O85": [5.03, 0.17, 6.36], "O87": [10.91, 7.3, 4.31], "O88": [6.89, 10.37, 1.1], "O90": [8.97, 6.74, 0.36], "O91": [9.52, 9.29, 0.95], "O97": [4.49, 2.71, 7.6], "O99": [5.22, 8.53, 9.72], "O100": [6.55, 2.15, 0.89], "O102": [8.68, 4.82, 8.85]}}]}